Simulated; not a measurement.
{"formula": "KLiMn2Si4O12", "space_group": "C2/m", "property": "lattice thermal conductivity", "of": {"temperature_K": 600}, "method": {"name": "the phonons' Boltzmann equation with three-phonon, four-phonon and isotope scattering but none by spins, and wave-like tunnelling between branches, on forces from r²SCAN+U", "program": "The DFT code, phono3py 4.13 and FourPhonon 1.3, with our own scripts for the force constants", "known_error": "In our test of r²SCAN near 300 K on 7 crystals with such strongly damped phonons, it was typically a factor of 1.4 from the measured value, and mostly too low. None of those was a metal or a magnet, or held hydrogen."}, "notes": ["The conductivity is a mean over directions, for the perfect lattice as it is at 0 K, whether or not that survives to this temperature.", "The force constants were fitted to the forces in 70 randomly displaced supercells, with Born charges found by perturbation theory with PBEsol+U, on the crystal as relaxed in that, with a U of 3.9 eV on Mn.", "The forces are those of the antiferromagnetic state that was calculated, at 0 K. Heat that the spins carry is left out, and so is their scattering of phonons. That scattering would lower the lattice's part, above all where the spins are disordered. In our test at 300 K, MnF₂, MnO and MnTe, and NiO and Fe₂O₃ with a U, came out at 0.7 to 1.4 times their measured conductivities, but Cr₂O₃ at 3.4 times.", "The strongest bonds set the cubic forces' share, which says little of a loosely held atom.", "The carriers' medians are weighted by the heat that each mode carries, and that of the free path needn't be the product of the other two. These medians follow whichever modes still carry the heat, so more scattering can raise them.", "The carriers' speed along a direction is only its part that way, and the figures that name no direction are of the mean.", "Branches are counted from the lowest at each wavevector.", "The phonons' mesh has 350 wavevectors, and a listed mode's share of the heat is that of all its equivalent wavevectors together. The modes nearest Γ also stand for the longer waves that the mesh misses, so their shares, and those of the lowest frequencies, depend on the mesh. The four-phonon rates are sampled at random, so the lifetime and share of a mode that is scattered mostly that way can be far off.", "Tunnelling between branches is in the conductivity, and is left out of the shares of the heat and of the medians.", "An element's sites are numbered in the order in which the structure lists them.", "The heat capacity and the diffusivity too are the vibrations' alone.", "Wavevectors q are in the reciprocal axes of the conventional cell.", "The remaining notes are on the crystal's structure and ground state.", "In our tests on oxides, the gap in r²SCAN with a U missed measured ones by 0.5 eV on average, and was about as often too wide as too narrow.", "r²SCAN+U can choose the wrong magnetic order, or give one to a crystal that really has none."], "caution": "Some of these results are doubtful; see the notes after them.", "values": {"conductivity_W_per_m_K": 3.2, "conductivity_by_axis_W_per_m_K": {"a": 4.2, "b": 4.6, "c": 0.76}, "principal_conductivities_W_per_m_K": [0.69, 4.2, 4.6], "isotopically_pure_conductivity_W_per_m_K": 3.2, "conductivity_in_100_nm_grains_W_per_m_K": 3.0, "conductivity_by_axis_within_one_100_nm_grain_W_per_m_K": {"a": 4.0, "b": 4.4, "c": 0.71}, "frequency_below_which_heat_is_carried_in_100_nm_grains_cm-1": {"50%": 146, "90%": 473}, "percent_of_heat_by_the_lowest_three_branches_in_100_nm_grains": 23, "lattice_thermal_diffusivity_mm2_per_s": 1.0, "isochoric_heat_capacity_MJ_per_m3_K": 3.06, "heat_carriers": {"median_free_path_nm": 2.7, "median_speed_km_per_s": 4.0, "median_lifetime_ps": 0.58, "percent_of_heat_capacity_that_carries_half_the_heat": 3.6}, "heat_carriers_along_the_best_direction": {"median_speed_km_per_s": 3.4, "median_lifetime_ps": 0.55, "percent_of_heat_capacity_that_carries_half_the_heat": 2.5}, "heat_carriers_along_the_worst_direction": {"median_speed_km_per_s": 2.0, "median_lifetime_ps": 4.2, "percent_of_heat_capacity_that_carries_half_the_heat": 0.09}, "frequency_below_which_heat_is_carried_cm-1": {"50%": 144, "90%": 461}, "percent_of_heat_by_frequency_cm-1": {"0 to 100": 27, "100 to 200": 39, "200 to 300": 16, "300 to 400": 6, "400 to 500": 3, "500 to 600": 2, "600 to 700": 2, "over 700": 5}, "percent_of_heat_by_branch": {"1": 11, "2": 8, "3": 7, "4": 5, "5": 3, "6": 6, "7 to 60": 60}, "modes_that_carry_the_most_heat": [{"branch": 2, "at": "q = (1/7, 0, 0)", "equivalent_wavevectors": 2, "frequency_cm-1": 43, "speed_km_per_s": 4.7, "lifetime_ps": 7.7, "percent_of_heat": 1.8}, {"branch": 3, "at": "q = (0, 1/5, 0)", "equivalent_wavevectors": 2, "frequency_cm-1": 66, "speed_km_per_s": 7.7, "lifetime_ps": 3.0, "percent_of_heat": 1.5}, {"branch": 3, "at": "q = (0, 1/5, 1/5)", "equivalent_wavevectors": 4, "frequency_cm-1": 67, "speed_km_per_s": 7.6, "lifetime_ps": 1.6, "percent_of_heat": 1.3}, {"branch": 3, "at": "q = (0, 0, 1/5)", "equivalent_wavevectors": 2, "frequency_cm-1": 30, "speed_km_per_s": 4.1, "lifetime_ps": 9.7, "percent_of_heat": 1.2}, {"branch": 1, "at": "q = (1/7, 1/5, 0)", "equivalent_wavevectors": 4, "frequency_cm-1": 35, "speed_km_per_s": 4.2, "lifetime_ps": 4.0, "percent_of_heat": 1.2}, {"branch": 1, "at": "q = (1/7, 0, 0)", "equivalent_wavevectors": 2, "frequency_cm-1": 25, "speed_km_per_s": 4.0, "lifetime_ps": 5.5, "percent_of_heat": 0.9}, {"branch": 2, "at": "q = (1/7, 0, 1/5)", "equivalent_wavevectors": 2, "frequency_cm-1": 45, "speed_km_per_s": 4.6, "lifetime_ps": 5.1, "percent_of_heat": 0.8}, {"branch": 1, "at": "q = (0, 1/5, 1/5)", "equivalent_wavevectors": 4, "frequency_cm-1": 31, "speed_km_per_s": 3.3, "lifetime_ps": 5.1, "percent_of_heat": 0.8}], "heat_capacity_weighted_anharmonic_linewidth_percent_of_frequency": 7.5, "that_linewidth_without_four_phonon_scattering_percent": 3.3, "cubic_forces_at_classical_thermal_displacements_percent_of_harmonic": 20, "four_phonon_percent_of_heat_carrying_phonons_scattering": 31, "tunnelling_percent_of_conductivity": 31}, "structure": {"cell": {"a": 5.296, "b": 8.93, "c": 10.081, "beta": 97.83}, "sites": [["K", "2a", 0, 0, 0], ["Li", "2d", 0, 0.5, 0.5], ["Mn", "4h", 0, 0.1528, 0.5], ["Si", "8j", 0.0621, 0.3296, 0.2268], ["O", "4i", 0.1098, 0, 0.3969], ["O", "4i", 0.4528, 0, 0.8318], ["O", "8j", 0.106, 0.3212, 0.386], ["O", "8j", 0.2043, 0.2495, 0.8395]], "relaxed_in": "r²SCAN+U (U = 1.7 eV on Mn)", "starting_structure": "a measured one from the Crystallography Open Database"}, "ground_state": {"method": "r²SCAN+U", "program": "dft", "energy_above_hull_meV_per_atom": 0, "magnetic_order": "antiferromagnetic"}, "notes_on_the_results": {"notes": ["The direction of the lowest principal value lies along the normal to a and b.", "The conductivity would be 53% higher without four-phonon scattering, and 3% lower in the relaxation-time approximation.", "Our own correction for the longest sound waves, which phono3py's mesh samples poorly, gives 4% of the conductivity.", "The grains' walls are taken to scatter every phonon. The conductivity in grains includes 0.99 W/(m K) of tunnelling, which was calculated again with the walls' scattering added to the modes' widths. The values by axis within one grain include tunnelling.", "Tunnelling isn't calculated again for the mean values without four-phonon scattering and with one isotope of each element, but is held at 0.99 W/(m K).", "By the fitted force constants, the lowest optical mode at Γ is 76 cm⁻¹, moving the atoms mostly along a, with 78% of its kinetic energy on K and 18% on O; and the lowest mode of the waves that double the cell, at q = (0, 0, 1/2), is 13 cm⁻¹, moving the atoms mostly along b, with 45% of its kinetic energy on O (15% on O4 and 15% on O3), 28% on Mn and 26% on Si. Under 40 cm⁻¹ the fit can be off by tens of cm⁻¹, and can hide a weak instability. A mode can be low because its atoms are heavy, so these shares needn't show which atom is held most loosely.", "At 600 K its phonons are strongly damped. Heat then also shifts their frequencies, which is left out, and can change the value by a third or more.", "The widths and the four-phonon share may be too high, and the conductivity too low, since the crystal has stiff bonds, with phonons up to 1121 cm⁻¹, and where such bonds swing, as in a molecular ion, this method can overstate four-phonon scattering.", "In its harmonic spectrum, by frozen waves, a mode at Γ or on the zone's boundary is too soft, beside the calculation's noise, to be sure of its frequency or that it's real."]}, "run_times": {"this_property": ["Drawing of randomly displaced supercells: 3 s on 4 vCPUs (AMD EPYC).", "r²SCAN+U single point, 74 runs (spin-polarised): from 13 s (60 atoms, 6 k-points) to 47 s (100 atoms, 2×2×2 k-mesh) on 16 vCPUs (AMD EPYC), summing to 31 min.", "PBEsol+U single point, 4 runs (20 atoms, spin-polarised): from 13 s (32 k-points, light settings) to 24 s (45 k-points) on 4 vCPUs (AMD EPYC), summing to 72 s.", "PBEsol+U single point (20 atoms, 168 k-points, spin-polarised): 18 s on 16 vCPUs (AMD EPYC).", "PBEsol+U search for the lowest filling of the orbitals, 2 runs (20 atoms, 12 k-points, spin-polarised, light settings): 10 to 13 s each on 4 vCPUs (AMD EPYC).", "PBEsol+U relaxation (20 atoms, 45 k-points, spin-polarised, 11 steps): 29 s on 16 vCPUs (AMD EPYC).", "PBEsol+U single point with band energies, 3 runs (20 atoms, 168 k-points, spin-polarised): from 25 s (bands at 53 k-points) to 48 s (bands at 94 k-points) on 16 vCPUs (AMD EPYC), summing to 1.7 min.", "PBEsol+U DFPT permittivity and Born charges with their ground state (20 atoms, 60 k-points, further k-points of its own for the field's response, spin-polarised): 46 s on 16 vCPUs (AMD EPYC).", "phono3py and FourPhonon, phonon Boltzmann transport with three-phonon scattering and randomly sampled four-phonon processes, after a fit of force constants to given forces (20 atoms, 350 three-phonon q-points): 7.0 min on 16 vCPUs (AMD EPYC).", "Together these used 11 vCPU-hours."]}}